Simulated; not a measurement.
{"series": "Ru(chd)(CO)2* (chd is 1,3-cyclohexadiene, C6H8), on the clean faces of conductors", "what_changes": "the face", "about": "These values are gathered from the members' own records, and the series may have further members that aren't given here. A pair of members is compared in the methods that have both. The methods disagree on it if two put it in opposite orders, each by more than any stated margin, and it's otherwise too close to tell if one is within that margin. Signs are counted likewise. A percentage is null where the mean size is within the margin. Agreement between methods doesn't show that they're right.", "quantities": [{"quantity": "the energy of Ru(solid) + 8 CH4(g) + 2 H2O(g) → Ru(chd)(CO)2* + 14 H2(g), in eV", "methods_and_checks": ["Plane-wave PAW DFT. rev-vdW-DF2 made the structures and vibrations, from starts that learned potentials proposed, and r²SCAN+rVV10, optB88-vdW and RPBE are single points on those structures. optB88-vdW is close kin to rev-vdW-DF2, so their agreement shows little, and RPBE has no dispersion, so it binds large fragments too weakly. A star marks what is adsorbed. Each fragment is alone in its cell on a clean face, where a film that grows is crowded and rough. Energies are electronic, with no zero-point energy unless they say so. Against 9 binding energies of H, O and small molecules on Ru, Rh and Ir, derived from measurements, the mean absolute error was 0.33 eV (29% of the mean size) in rev-vdW-DF2, 0.49 (43%) in r²SCAN+rVV10, 0.33 (29%) in optB88-vdW and 0.29 (25%) in RPBE. In rev-vdW-DF2, all of them were too strong. RPBE's error is mostly that of NH₃ and two alkanes, which it binds too weakly or not at all. In rev-vdW-DF2, 7 differences between them of over 0.2 eV (0.61 on average) were 25% off, and 100% had the right sign. So rev-vdW-DF2 missed our pass mark (0.2 eV and 25%, with differences under 50% off and 85% right in sign). Trends between faces are barely tested. No measured case had a halogen, a precursor or a large ligand, or was on Mo or a compound. In all 26 whole reactions that were checked against tabulated enthalpies (of metal halides, carbonyls and RuO₄), all four methods put the way from the gaseous precursor to the film too far uphill, by a mean 1.6 to 1.9 eV a molecule (47% to 57% of the mean size). Their spread doesn't show this error, and how it's shared among the steps is unknown."], "members": [{"member": "CsCl-type RuSi(110)", "rev-vdW-DF2": 8.0, "r²SCAN+rVV10": 9.11, "optB88-vdW": 7.81, "RPBE": 10.69}, {"member": "Ru(0001)", "rev-vdW-DF2": 7.03, "r²SCAN+rVV10": 7.85, "optB88-vdW": 6.96, "RPBE": 9.95}, {"member": "Ru(10-11)", "note": "In DFT 1 of its 4 starts didn't stay whole, and the lowest of those became Ru(chd)(CO)* + CO*, so this minimum may be a high and short-lived one, whose energy is no guide to how strongly the face binds it.", "rev-vdW-DF2": 6.39, "r²SCAN+rVV10": 7.13, "optB88-vdW": 6.38, "RPBE": 9.47}, {"member": "Ru(10-15)", "note": "In DFT 1 of its 5 starts didn't stay whole, and the lowest of those became Ru(chd)(CO)* + CO*, so this minimum may be a high and short-lived one, whose energy is no guide to how strongly the face binds it.", "rev-vdW-DF2": 5.64, "r²SCAN+rVV10": 6.35, "optB88-vdW": 5.53, "RPBE": 8.85}, {"member": "RuAl(100)", "rev-vdW-DF2": 7.56, "r²SCAN+rVV10": 8.86, "optB88-vdW": 7.28, "RPBE": 9.74}, {"member": "RuAl(110)", "rev-vdW-DF2": 7.06, "r²SCAN+rVV10": 8.06, "optB88-vdW": 6.89, "RPBE": 9.79}], "agreement": {"margin": 0.05, "all methods but RPBE": {"on_each_member's_sign": {"agree": 6, "disagree": 0}, "on_each_pair's_order": {"agree": 14, "disagree": 1}}, "all methods": {"on_each_member's_sign": {"agree": 6, "disagree": 0}, "on_each_pair's_order": {"agree": 12, "disagree": 2, "too_close_to_tell": 1}}, "r²SCAN+rVV10 against rev-vdW-DF2": {"on_each_member's_sign": {"agree": 6, "disagree": 0}, "on_each_pair's_order": {"agree": 14, "disagree": 0, "too_close_to_tell": 1}, "mean_difference": 0.947, "mean_absolute_difference_as_percent_of_the_mean_size": 13.6, "mean_absolute_difference_in_changes_between_members_as_percent_of_their_mean_size": 27.6}, "optB88-vdW against rev-vdW-DF2": {"on_each_member's_sign": {"agree": 6, "disagree": 0}, "on_each_pair's_order": {"agree": 14, "disagree": 0, "too_close_to_tell": 1}, "mean_difference": -0.138, "mean_absolute_difference_as_percent_of_the_mean_size": 2.0, "mean_absolute_difference_in_changes_between_members_as_percent_of_their_mean_size": 11.5}, "RPBE against rev-vdW-DF2": {"on_each_member's_sign": {"agree": 6, "disagree": 0}, "on_each_pair's_order": {"agree": 12, "disagree": 1, "too_close_to_tell": 2}, "mean_difference": 2.8, "mean_absolute_difference_as_percent_of_the_mean_size": 40.3, "mean_absolute_difference_in_changes_between_members_as_percent_of_their_mean_size": 42.4}}}]}